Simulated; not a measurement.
{"formula": "Ca2HfO4", "space_group": "Pbam", "property": "point defect", "of": {"defect": "interstitial H"}, "method": {"name": "HSE06 supercell at one k-point, with the atoms held where r²SCAN left them after a search in PBEsol, and corrected for its size", "program": "VASP 6.6.1, with our DFT code for the band gap and the permittivities, and pydefect 0.10.1 for the correction", "known_error": "Hydrogen's levels were 0.09 eV from measured ones on average in eight semiconductors, though in wide gaps it came out deep where a shallow state is also seen."}, "notes": ["Charges from +1 to −1 were calculated, in a supercell of 84 atoms whose images lie 11.3 Å apart. There, at one mean-value k-point, away from Γ, VASP relaxed twelve defect structures with PBEsol, and then, with r²SCAN, the best at each charge that the defect held. A relaxation stops, often at its first step in the second functional, once it is predicted to gain under 4 meV more in the first or 8 meV in the second, and that gain is counted. One that runs out of steps may have up to 50 meV left. The size correction (after Kumagai and Oba) uses a static permittivity of 12 to 23 by axis.", "VASP then ran HSE06 on four of the defect's structures and on the perfect cell, with the atoms held. Those are the states that were stable in r²SCAN or might become so, and the hybrid hasn't tested any other charge. The valence-band top is the perfect cell's highest level, moved by r²SCAN's step from its k-point to the true top, and the gap of 5.5 eV is HSE06's by our DFT code. These values leave out spin–orbit coupling, which hardly changes the ground state's gap.", "Only its likeliest places were calculated, so a lower one may have been missed. Only the nearest neighbours are listed, so longer bonds may be left out.", "The remaining notes are on the crystal's structure and ground state.", "The gap in r²SCAN is typically 20 to 30% too narrow, by our tests."], "caution": "Some of these results are doubtful; see the notes after them.", "values": {"host_band_gap_eV": 5.47, "stable_charges": [1, -1], "transition_levels": [{"charges": "+1/-1", "above_valence_band_eV": 3.57, "below_conduction_band_eV": 1.89}]}, "structure": {"cell": {"a": 5.709, "b": 9.847, "c": 3.263}, "sites": [["Ca", "4g", 0.0668, 0.3195, 0], ["Hf", "2b", 0, 0, 0.5], ["O", "4g", 0.2278, 0.0444, 0], ["O", "4h", 0.1378, 0.8065, 0.5]], "relaxed_in": "r²SCAN", "starting_structure": "a calculated one from the Materials Project"}, "ground_state": {"method": "r²SCAN", "program": "our DFT code", "energy_above_hull_meV_per_atom": 3, "magnetic_order": "none"}, "notes_on_the_results": {"notes": ["As the Fermi level rises through the gap, the defect's charge goes from +1 to −1. (+1/−1) lies 3.57 eV above the valence-band top and 1.89 eV below the conduction-band bottom. It takes more than one electron at once (negative U), and there the charge 0 lies 1.37 eV higher.", "Counting from the valence-band top, the study from r²SCAN's energies, in the same gap, has (+1/−1) at 3.46 eV.", "At a charge of +1, it has 1 O at 0.97 Å. At a charge of −1, it has 1 Hf at 2.23 Å, 5 O at 2.29 to 2.65 Å and 4 Ca at 2.34 to 2.43 Å.", "HSE06 often makes so wide a gap too narrow, by a few tenths of an eV or, in the widest, by over 2 eV, so levels may lie further from one edge or both than is given, and one just inside the true gap may be missed.", "The remaining notes are on the crystal's structure and ground state.", "Learned potentials relaxed some other structures of this formula and put them higher, and DFT didn't calculate them, so one may still be lower."]}, "run_times": {"this_property": ["Our DFT code, r²SCAN single point (14 atoms, 60 k-points): 6 s on 4 vCPUs (AMD EPYC).", "Our DFT code, HSE06 single point with band energies (14 atoms, 30 k-points, bands at 2 k-points): 39 s on 16 vCPUs (AMD EPYC).", "Our DFT code, r²SCAN single point with band energies (14 atoms, 135 k-points, bands at 4 k-points): 11 s on 4 vCPUs (AMD EPYC).", "Our DFT code, r²SCAN DFPT Γ-point phonons, permittivity and Born charges with their ground state (14 atoms, 60 k-points, further k-points of its own for the field's response): 1.9 min on 4 vCPUs (Intel Xeon 6975P-C).", "pydefect, finite-size charge corrections, 17 runs: 2 to 4 s each on 4 vCPUs, summing to 40 s.", "Its runs, timed or not, include those on the perfect crystal, and the semilocal search for the defect's structures."]}}